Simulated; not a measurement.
{"formula": "PuSi", "space_group": "Pnma", "property": "magnetic ground state among collinear orders", "method": {"name": "r²SCAN", "program": "dft", "known_error": "On compounds of Ce, Yb and the actinides in our tests, it told rightly whether a magnet has a net moment or is an antiferromagnet in 29 of 41, and gave moments to 30 of 43 that have no magnetic order."}, "notes": ["The moments are spins alone, and a site's is that within a sphere whose radius is about 0.4 of its atom's shortest bond.", "The values with spin–orbit coupling rest on a further run, with no atom moved and the spins started along c. All the others leave it out.", "The polarisation is averaged over about 0.1 eV.", "A partly filled 5f shell has several states in r²SCAN, and a calculation can end in one that is up to 0.1 eV per atom above the lowest, with another gap and another ranking of the magnetic orders. In our tests, r²SCAN's volumes for metals with moments on plutonium ran from 6% too small to 10% too large.", "The moments on plutonium are the spins alone, without the orbital moment, which opposes the spin and is usually as large or larger. The real moments on plutonium, and their order, may be quite different, and in many such metals they vanish. With five 5f electrons plutonium's real moment is about 1 μB at most, and with six it is zero, so a larger spin here doesn't mean a larger real moment.", "The fillings of the 5f orbitals in these states weren't compared, so some of the difference between them may not be a coupling of the spins.", "DFT can miss strong correlation in the 5f bands of plutonium, so the real states at the Fermi level may be quite different.", "r²SCAN can give a metal moments that are too large, or that the real one lacks, and can choose the wrong order."], "caution": "Some of these results are doubtful; see the notes after them.", "values": {"magnetic_order": "ferromagnetic", "kind_of_order_is_decided_in_this_method": true, "net_moment_μB_per_formula_unit": 5.91, "magnetisation_T": 1.54, "site_moments_μB": {"Pu": 5.08, "Si": -0.05}, "spin_polarisation_at_fermi_level_percent": 47, "with_spin_orbit": {"sizes_of_spin_moments_μB": {"Pu": 4.86}, "net_spin_moment_μB_per_formula_unit": 5.68}, "without_it_on_the_same_k_points": {"sizes_of_spin_moments_μB": {"Pu": 5.08}, "net_spin_moment_μB_per_formula_unit": 5.9}, "list_of_orders": [{"order": "parallel spins", "energy_meV_per_magnetic_atom": 0}, {"order": "spins opposed in 5/12 of the Pu–Pu pairs at 3.66 Å and 1/4 at 4.36 Å", "energy_meV_per_magnetic_atom": 60}, {"order": "spins opposed in 1/3 of the Pu–Pu pairs at 3.66 Å and half at 4.36 Å", "energy_meV_per_magnetic_atom": 64}, {"order": "spins opposed in 1/3 of the Pu–Pu pairs at 3.66 Å and all at 4.36 Å", "energy_meV_per_magnetic_atom": 108}, {"order": "spins opposed in all of the Pu–Pu pairs at 3.66 Å and none at 4.36 Å", "energy_meV_per_magnetic_atom": 200}]}, "measured": ["Measured: saturation moment per atom 0.165 μB (saturation magnetisation)."], "structure": {"cell": {"a": 8.057, "b": 3.839, "c": 5.796}, "sites": [["Pu", "4c", 0.1775, 0.25, 0.1059], ["Si", "4c", 0.0316, 0.25, 0.6186]], "relaxed_in": "r²SCAN", "starting_structure": "a measured one from the Crystallography Open Database"}, "ground_state": {"method": "r²SCAN", "program": "dft", "energy_above_hull_meV_per_atom": 0}, "notes_on_the_results": {"notes": ["By their coarse meshes of k-points, the list's energies can be several meV off.", "This is the lowest state found from 13 collinear starts. The list's distances and energies, per Pu, are from rougher runs with fewer k-points, on the structure relaxed from parallel spins. With the two compared states relaxed and with the full k-points, the best other state lies 57 meV per Pu higher. The list leaves out further states, from +131 up.", "Spin–orbit coupling takes the ground state's density of states at the Fermi level from 0.40 to 0.75 per eV per atom. So large a change may come from a sharp peak, and is then unreliable."]}}